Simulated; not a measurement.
{"formula": "YPt4In4", "space_group": "P6_3/mmc", "property": "orbital make-up of the electronic states", "method": {"name": "r²SCAN, with Löwdin's projections of the states", "program": "our DFT code", "known_error": "In our tests on 61 crystals, our DFT code and VASP agreed within 0.05 eV on a centre and 1 point on a share nine times in ten, but another choice of orbitals often changes a share by 10 to 60% of itself, and typically moves a centre by 0.1 eV, or by 0.3 for an early metal's d and 0.7 for a metal's p."}, "notes": ["Our DFT code projects the states on free atoms' orbitals, made orthogonal by Löwdin's method, and our own script averages over energy, so counts and shares are approximate.", "A shell's centre is the mean energy of the middle 80% of its filled states, over all its element's atoms, and its marks are the means around their 10% and 90% points. Its count includes its share of the bonds, so a formally empty shell has one too.", "Energies are from the Fermi level, and states are counted down to −12 eV, or −17 for Y 4d, In 5s and In 5p. A shell may have gaps between its marks, so its centre is a mean and needn't be a level. Weight in a distant band can pull a mark far out, and the centre too.", "Densities of states are of both spins, and are converged to about 5%, except beside narrow peaks and in dips. Those at the Fermi level are averaged over about 0.1 eV, so beside a steep edge they take in its tail.", "The rest of the states lies in shells that aren't named, such as most elements' outer s, or in no orbital, as between the atoms. Most metals' empty p shells aren't projected on, so their neighbours' counts and shares take in part of that weight.", "The d shell of Y is wide enough to take in part of the neighbours' states, so its weight in the filled states and at the Fermi level can be too high.", "These states are calculated without spin–orbit coupling, which would split In 5p and Pt 5d."], "values": {"filled_shells": {"Y 4d": {"electrons_per_atom": 2.0, "centre_eV": -2.9, "lower_mark_eV": -6.0, "upper_mark_eV": -0.5}, "Pt 5d": {"electrons_per_atom": 9.0, "centre_eV": -3.35, "lower_mark_eV": -5.0, "upper_mark_eV": -1.8}, "In 5s": {"electrons_per_atom": 1.1, "centre_eV": -6.24, "lower_mark_eV": -8.9, "upper_mark_eV": -1.7}, "In 5p": {"electrons_per_atom": 2.1, "centre_eV": -3.69, "lower_mark_eV": -7.5, "upper_mark_eV": -0.5}}, "states_at_the_fermi_level_per_eV_per_atom": 0.37, "mean_states_per_eV_per_atom_in_ranges_from_the_fermi_level": {"−1.5 to 0 eV": 0.43, "−0.3 to 0 eV": 0.4, "0 to 0.3 eV": 0.3, "0 to 1.5 eV": 0.32}, "shares_at_the_fermi_level_percent": {"In 5p": 45, "Pt 5d": 25, "Y 4d": 13, "In 5s": 6, "the rest": 11}, "states_at_the_fermi_level_per_eV_per_atom_of_its_element": {"Y 4d": 0.42, "Pt 5d": 0.21, "In 5s": 0.054, "In 5p": 0.38}}, "structure": {"cell": {"a": 4.567, "c": 20.069}, "sites": [["Y", "2c", "1/3", "2/3", 0.25], ["Pt", "4f", "1/3", "2/3", 0.0946], ["Pt", "4f", "1/3", "2/3", 0.6799], ["In", "4e", 0, 0, 0.1414], ["In", "4f", "1/3", "2/3", 0.5417]], "relaxed_in": "r²SCAN", "starting_structure": "a calculated one from the Materials Cloud three-dimensional crystals database, as copied in the data set Massive Atomic Diversity"}, "ground_state": {"method": "r²SCAN", "program": "our DFT code", "energy_above_hull_meV_per_atom": 0, "magnetic_order": "none"}, "notes_on_the_results": {"notes": ["Within 1.5 eV of the Fermi level the density of states, per eV and atom and averaged over about 0.1 eV, is highest (0.54) at +1.30 eV. Within 1.5 eV of the Fermi level it is lowest (0.21) at +0.55 eV."]}, "run_times": {"this_property": ["Our DFT code, r²SCAN single point with density of states (18 atoms, 243 k-points, 1,156-point k-mesh for the density of states): 36 s on 16 vCPUs (AMD EPYC)."]}}